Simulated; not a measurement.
{"formula": "ZnS", "space_group": "P3m1", "property": "lattice thermal conductivity", "of": {"temperature_K": 300}, "method": {"name": "the phonons' Boltzmann equation with three-phonon, four-phonon and isotope scattering, and wave-like tunnelling between branches, on forces from r²SCAN", "program": "The DFT code, phono3py 4.13 and FourPhonon 1.3, with our own scripts for the force constants", "known_error": "In our test of r²SCAN near 300 K on 44 crystals that are bonded in three dimensions, it lay typically 13% above single crystals' measured values and 50% above polycrystals', and one in ten was off by a factor of 2."}, "notes": ["The conductivity is a mean over directions, for the perfect lattice as it is at 0 K, whether or not that survives to this temperature.", "The force constants were fitted to the forces in 70 randomly displaced supercells, with Born charges found by perturbation theory with r²SCAN.", "The strongest bonds set the cubic forces' share, which says little of a loosely held atom.", "The carriers' medians are weighted by the heat that each mode carries, and that of the free path needn't be the product of the other two. These medians follow whichever modes still carry the heat, so more scattering can raise them.", "Branches are counted from the lowest at each wavevector.", "The phonons' mesh has 363 wavevectors, and a listed mode's share of the heat is that of all its equivalent wavevectors together. The modes nearest Γ also stand for the longer waves that the mesh misses, so their shares, and those of the lowest frequencies, depend on the mesh. The four-phonon rates are sampled at random, so the lifetime and share of a mode that is scattered mostly that way can be far off.", "Tunnelling between branches is in the conductivity, and is left out of the shares of the heat and of the medians.", "The grains' walls are taken to scatter every phonon. The values by axis within one grain have the bulk crystal's tunnelling.", "An element's sites are numbered in the order in which the structure lists them.", "Wavevectors q are in the reciprocal axes of the conventional cell.", "The remaining notes are on the crystal's structure and ground state.", "The gap in r²SCAN is typically 20 to 30% too narrow, by our tests."], "caution": "Some of these results are doubtful; see the notes after them.", "values": {"conductivity_W_per_m_K": 30, "conductivity_by_axis_W_per_m_K": {"a": 31, "b": 31, "c": 27}, "isotopically_pure_conductivity_W_per_m_K": 33, "conductivity_in_100_nm_grains_W_per_m_K": 9.5, "conductivity_by_axis_within_one_100_nm_grain_W_per_m_K": {"a": 10, "b": 10, "c": 8.1}, "frequency_below_which_heat_is_carried_in_100_nm_grains_cm-1": {"50%": 74, "90%": 140}, "percent_of_heat_by_the_lowest_three_branches_in_100_nm_grains": 21, "lattice_thermal_diffusivity_mm2_per_s": 15, "isochoric_heat_capacity_MJ_per_m3_K": 1.91, "heat_carriers": {"median_free_path_nm": 310, "median_speed_km_per_s": 2.7, "median_lifetime_ps": 110, "percent_of_heat_capacity_that_carries_half_the_heat": 0.87}, "frequency_below_which_heat_is_carried_cm-1": {"50%": 54, "90%": 103}, "percent_of_heat_by_frequency_cm-1": {"0 to 40": 26, "40 to 60": 34, "60 to 80": 22, "80 to 100": 8, "100 to 120": 2, "120 to 140": 4, "over 140": 4}, "percent_of_heat_by_branch": {"1": 12, "2": 11, "3": 8, "4": 9, "5": 7, "6": 5, "7 to 60": 48}, "modes_that_carry_the_most_heat": [{"branch": 8, "at": "q = (1/11, 0, 0)", "equivalent_wavevectors": 6, "frequency_cm-1": 52, "speed_km_per_s": 5.3, "lifetime_ps": 160, "percent_of_heat": 6.5}, {"branch": 8, "at": "q = (1/11, 0, 1/3)", "equivalent_wavevectors": 6, "frequency_cm-1": 53, "speed_km_per_s": 4.8, "lifetime_ps": 150, "percent_of_heat": 4.3}, {"branch": 10, "at": "q = (0, 1/11, 1/3)", "equivalent_wavevectors": 6, "frequency_cm-1": 58, "speed_km_per_s": 4.8, "lifetime_ps": 120, "percent_of_heat": 3.3}, {"branch": 2, "at": "q = (1/11, 0, 0)", "equivalent_wavevectors": 6, "frequency_cm-1": 27, "speed_km_per_s": 2.7, "lifetime_ps": 280, "percent_of_heat": 2.9}, {"branch": 1, "at": "q = (0, 1/11, 1/3)", "equivalent_wavevectors": 6, "frequency_cm-1": 26, "speed_km_per_s": 2.7, "lifetime_ps": 290, "percent_of_heat": 2.5}, {"branch": 1, "at": "q = (1/11, 0, 0)", "equivalent_wavevectors": 6, "frequency_cm-1": 25, "speed_km_per_s": 2.7, "lifetime_ps": 220, "percent_of_heat": 2.2}, {"branch": 2, "at": "q = (0, 1/11, 1/3)", "equivalent_wavevectors": 6, "frequency_cm-1": 26, "speed_km_per_s": 2.5, "lifetime_ps": 290, "percent_of_heat": 2.2}, {"branch": 5, "at": "q = (0, 0, 1/3)", "equivalent_wavevectors": 2, "frequency_cm-1": 21, "speed_km_per_s": 5.9, "lifetime_ps": 450, "percent_of_heat": 2.1}], "heat_capacity_weighted_anharmonic_linewidth_percent_of_frequency": 1.8, "cubic_forces_at_classical_thermal_displacements_percent_of_harmonic": 21, "four_phonon_percent_of_heat_carrying_phonons_scattering": 18, "tunnelling_percent_of_conductivity": 2}, "measured": ["Measured on ZnS (F-43m): thermal conductivity 27.2 W/(m K) (298 K, multispectral-grade CVD).", "Measured on ZnS (wurtzite, P63mc): thermal conductivity 27 W/(m K) (in the basal plane).", "Measured on ZnS (phase not stated): thermal conductivity 27 W/(m K) (grade ZnS(m)).", "Measured on ZnS (F-43m): thermal conductivity 27 W/(m K) (m-ZnS grade).", "Measured on ZnS (cubic, F-43m): thermal conductivity 0.27 W/(cm K) (300 K).", "Measured on ZnS (phase not stated): thermal conductivity 27 W/(m K) (polycrystal, CVD, multispectral grade).", "Measured on ZnS (sphalerite, F-43m): thermal conductivity 26.6 W/(m K)."], "structure": {"cell": {"a": 3.81, "c": 31.133}, "sites": [["Zn", "1a", 0, 0, 0], ["Zn", "1a", 0, 0, 0.2002], ["Zn", "1a", 0, 0, 0.4004], ["Zn", "1a", 0, 0, 0.7002], ["Zn", "1b", "1/3", "2/3", 0.1001], ["Zn", "1b", "1/3", "2/3", 0.5003], ["Zn", "1b", "1/3", "2/3", 0.8001], ["Zn", "1c", "2/3", "1/3", 0.3003], ["Zn", "1c", "2/3", "1/3", 0.6002], ["Zn", "1c", "2/3", "1/3", 0.9001], ["S", "1a", 0, 0, 0.0749], ["S", "1a", 0, 0, 0.2751], ["S", "1a", 0, 0, 0.4753], ["S", "1a", 0, 0, 0.7751], ["S", "1b", "1/3", "2/3", 0.1752], ["S", "1b", "1/3", "2/3", 0.5752], ["S", "1b", "1/3", "2/3", 0.8751], ["S", "1c", "2/3", "1/3", 0.3753], ["S", "1c", "2/3", "1/3", 0.6752], ["S", "1c", "2/3", "1/3", 0.975]], "relaxed_in": "r²SCAN", "starting_structure": "a calculated one from the Materials Project"}, "ground_state": {"method": "r²SCAN", "program": "dft", "energy_above_hull_meV_per_atom": 0, "magnetic_order": "none"}, "notes_on_the_results": {"notes": ["The conductivity would be 24% higher without four-phonon scattering, and 1% lower in the relaxation-time approximation.", "Our own correction for the longest sound waves, which phono3py's mesh samples poorly, gives 11% of the conductivity.", "Tunnelling isn't calculated again for the mean values without four-phonon scattering, with one isotope of each element and in grains, but is held at 0.46 W/(m K).", "By the fitted force constants, the lowest optical mode at Γ is 28 cm⁻¹, moving the atoms mostly perpendicular to c, with 68% of its kinetic energy on Zn (14% on Zn1 and 14% on Zn6) and 32% on S; and the lowest mode of the waves that double the cell, at A, is 14 cm⁻¹, moving the atoms mostly perpendicular to c, with 67% of its kinetic energy on Zn (13% on Zn7 and 13% on Zn4) and 33% on S. Under 40 cm⁻¹ the fit can be off by tens of cm⁻¹, and can hide a weak instability.", "In its harmonic spectrum, by frozen waves, a mode at Γ or on the zone's boundary is too soft, beside the calculation's noise, to be sure of its frequency or that it's real."]}, "run_times": {"this_property": ["Drawing of randomly displaced supercells: 2 s on 4 vCPUs (AMD EPYC).", "r²SCAN single point, 74 runs: from 13 s (60 atoms, 9 k-points) to 45 s (100 atoms, 12 k-points) on 16 vCPUs (AMD EPYC), summing to 28 min.", "r²SCAN DFPT permittivity and Born charges with their ground state (20 atoms, 49 k-points, further k-points of its own for the field's response): 53 s on 16 vCPUs (AMD EPYC).", "phono3py and FourPhonon, phonon Boltzmann transport with three-phonon scattering and randomly sampled four-phonon processes, after a fit of force constants to given forces (20 atoms, 363 three-phonon q-points): 5.4 min on 16 vCPUs (Intel Xeon).", "Together these used 9.1 vCPU-hours."]}}